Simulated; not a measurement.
{"formula": "Rb4GeTcS6", "space_group": "P1", "property": "effective masses", "method": {"name": "r²SCAN+rVV10 without spin–orbit coupling or phonons, as the bare bands' conductivity masses, averaged over each edge's carriers at 300 K", "program": "The DFT code and BoltzTraP2 26.3.1"}, "notes": ["A carrier's mass is the harmonic mean over directions.", "The distance to the next band is the least at one k-point, among the states within 0.1 eV of the edge.", "The moments are held in their order, which a real crystal may have lost at 300 K. Another order, even of nearly the same energy, can halve or double a heavy mass.", "Values are capped at 50 mₑ. A heavier mass is only rough, and the interpolation's noise can make it far too light.", "The remaining notes are on the crystal's structure and ground state.", "Without a U, the gap in r²SCAN+rVV10 of a compound with moments on an open d shell can be several times too narrow.", "r²SCAN+rVV10 can choose the wrong magnetic order, or give one to a crystal that really has none."], "caution": "Some of these results are doubtful; see the notes after them.", "values": {"electron_mass_mₑ": 9.9, "electron_masses_by_direction_mₑ": {"at 11° from the normal to the ab plane": 6.2, "at 11° from b": 13, "at 12° from the normal to the bc plane": 15}, "electron_density_of_states_mass_mₑ": 5.8, "effective_density_of_conduction_states_at_300_K_per_cm3": 3.5e+20, "distance_to_the_next_conduction_band_of_its_spin_eV": 0.0, "hole_mass_mₑ": 32, "hole_masses_by_direction_mₑ": {"at 2° from [1−10]": 15, "at 2° from the normal to the ab plane": "over 50", "at 7° from [110]": "over 50"}, "hole_density_of_states_mass_mₑ": 12, "effective_density_of_valence_states_at_300_K_per_cm3": 1.1e+21, "distance_to_the_next_valence_band_of_its_spin_eV": 0.22}, "structure": {"cell": {"a": 6.781, "b": 7.307, "c": 8.728, "alpha": 71.88, "beta": 69.27, "gamma": 65.15}, "sites": [["Rb", "1a", 0, 0, 0], ["Rb", "1a", 0.1745, 0.3786, 0.2853], ["Rb", "1a", 0.429, 0.731, 0.4538], ["Rb", "1a", 0.7635, 0.628, 0.8194], ["Ge", "1a", 0.7238, 0.1294, 0.4447], ["Tc", "1a", 0.4579, 0.2434, 0.8316], ["S", "1a", 0.2672, 0.5598, 0.87], ["S", "1a", 0.3752, 0.1624, 0.6364], ["S", "1a", 0.4738, 0.0037, 0.0554], ["S", "1a", 0.7095, 0.3686, 0.2214], ["S", "1a", 0.7999, 0.2129, 0.6499], ["S", "1a", 0.9163, 0.8138, 0.4078]], "relaxed_in": "r²SCAN+rVV10", "starting_structure": "a calculated one from the Open Quantum Materials Database"}, "ground_state": {"method": "r²SCAN+rVV10", "program": "dft", "energy_above_hull_meV_per_atom": 61, "magnetic_order": "antiferromagnetic"}, "notes_on_the_results": {"notes": ["Holes: 14.6 mₑ at 2° from [1−10], 63 at 2° from the normal to the ab plane and 120 at 7° from [110], with a harmonic mean of 32.3. Their density-of-states mass, with all bands and valleys, is 12.3 mₑ. At the edge's own wavevector, the next band of its spin lies 0.32 eV lower. Among the states within 0.1 eV of the edge, that vertical distance falls to about 0.22 eV.", "The gap of these bands, 1.14 eV, is well under HSE06's, 2.02, so their edges may be other states than the real ones, or have other shapes.", "The magnetic cell is twice as large as the crystal's primitive cell. That folds the bands, so the next band can be the same one, brought from another wavevector."], "on_the_method": {"known_error": "We have no test on magnets or on bands as narrow as its electrons' and holes', whose masses depend strongly on the functional, and whose real carriers often hop as small polarons."}}, "run_times": {"this_property": ["r²SCAN+rVV10 single point with band energies, 5 runs (24 atoms, 60 k-points, spin-polarised): from 60 s (bands at 14 k-points) to 5.0 min (bands at 292 k-points) on 16 vCPUs, summing to 13 min.", "BoltzTraP2, band interpolation and Boltzmann transport (24 atoms, 16 bands, 316 irreducible k-points): 6 s on 4 vCPUs (AMD EPYC).", "Together these used 3.3 vCPU-hours."]}}